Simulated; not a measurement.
{"formula": "Sc3Cu8In", "space_group": "P3m1", "property": "electric field gradients and quadrupole couplings", "method": {"name": "r²SCAN", "program": "dft", "known_error": "In our tests on 74 crystals, 83 quadrupole couplings of various elements lay typically 10% from the measured ones, and within 25% four times in five, though small ones can be far off."}, "notes": ["The gradients are for atoms at rest. Vzz is the tensor's principal value of largest size. A coupling is the size of eQVzz/h, for the isotope's tabulated quadrupole moment Q (Stone, IAEA, INDC(NDS)-0833, 2021). A site's number counts its element's sites in the structure's order.", "Spin–orbit coupling is left out, which can move the gradients at and beside In. In our tests it moved some heavy elements' by next to nothing, and Bi's in Bi₂Se₃ by over half."], "caution": "Some of these results are doubtful; see the notes after them.", "values": {"sites": {"Sc1": {"Vzz_1e21_V_per_m2": -0.4, "asymmetry": 0.0, "isotope": "45Sc", "quadrupole_coupling_size_MHz": 2.12, "highest_NQR_line_MHz": 0.454}, "Sc2": {"Vzz_1e21_V_per_m2": -0.41, "asymmetry": 0.0, "isotope": "45Sc", "quadrupole_coupling_size_MHz": 2.2, "highest_NQR_line_MHz": 0.472}, "Sc3": {"Vzz_1e21_V_per_m2": -0.46, "asymmetry": 0.0, "isotope": "45Sc", "quadrupole_coupling_size_MHz": 2.46, "highest_NQR_line_MHz": 0.528}, "Cu1": {"Vzz_1e21_V_per_m2": -2.91, "asymmetry": 0.0, "Vzz_axis": "along c", "isotope": "63Cu", "quadrupole_coupling_size_MHz": 15.5, "highest_NQR_line_MHz": 7.73}, "Cu2": {"Vzz_1e21_V_per_m2": -4.27, "asymmetry": 0.0, "Vzz_axis": "along c", "isotope": "63Cu", "quadrupole_coupling_size_MHz": 22.7, "highest_NQR_line_MHz": 11.4}, "Cu3": {"Vzz_1e21_V_per_m2": -2.47, "asymmetry": 0.16, "Vzz_axis": "at 30° to its shortest bond (to Cu)", "isotope": "63Cu", "quadrupole_coupling_size_MHz": 13.1, "highest_NQR_line_MHz": 6.6}, "Cu4": {"Vzz_1e21_V_per_m2": -4.36, "asymmetry": 0.45, "Vzz_axis": "at right angles to c", "isotope": "63Cu", "quadrupole_coupling_size_MHz": 23.2, "highest_NQR_line_MHz": 12.0}, "In": {"Vzz_1e21_V_per_m2": 1.5, "asymmetry": 0.0, "isotope": "115In", "quadrupole_coupling_size_MHz": 28.1, "highest_NQR_line_MHz": 4.68}}}, "structure": {"cell": {"a": 4.984, "c": 8.157}, "sites": [["Sc", "1a", 0, 0, 0], ["Sc", "1a", 0, 0, 0.3802], ["Sc", "1b", "1/3", "2/3", 0.5188], ["Cu", "1c", "2/3", "1/3", 0.4426], ["Cu", "1c", "2/3", "1/3", 0.9439], ["Cu", "3d", 0.4981, 0.5019, 0.1976], ["Cu", "3d", 0.8349, 0.1651, 0.6917], ["In", "1b", "1/3", "2/3", 0.8911]], "relaxed_in": "r²SCAN", "starting_structure": "a calculated one from the Alexandria database"}, "ground_state": {"method": "r²SCAN", "program": "dft", "energy_above_hull_meV_per_atom": 31, "magnetic_order": "none"}, "notes_on_the_results": {"notes": ["By Löwdin's projections, Cu1's d orbitals hold 9.72 electrons, and dxy + dx²−y² − (dxz + dyz)/2 − dz² is −0.02, with z along the axis of Vzz; Cu2's d orbitals hold 9.76 electrons, and dxy + dx²−y² − (dxz + dyz)/2 − dz² is −0.03, with z along the axis of Vzz; Cu4's d orbitals hold 9.74 electrons, and dxy + dx²−y² − (dxz + dyz)/2 − dz² is −0.01, with z along the axis of Vzz. These counts move charge from anions to cations, so they compare only between sites with like neighbours, and to about 0.03 electron. A positive imbalance makes Vzz more positive, but uneven p orbitals, which aren't counted, often outweigh it.", "At Sc1, Sc2, Sc3 and In, a coarser mesh of k-points may change the gradient by up to a quarter, or by 0.04 × 10²¹ V/m² where it is small."]}, "run_times": {"this_property": ["r²SCAN single point with electric field gradients (12 atoms, 1,352 k-points): 28 s on 16 vCPUs (AMD EPYC).", "r²SCAN single point with electric field gradients (12 atoms, 600 k-points): 55 s on 4 vCPUs (AMD EPYC).", "r²SCAN single point (12 atoms, 600 k-points): 74 s on 4 vCPUs (AMD EPYC).", "Together these used 16 vCPU-minutes."]}}